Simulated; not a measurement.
{"formula": "LiIn4Cl5", "space_group": "I4/m", "property": "refractive index and optical absorption", "method": {"name": "r²SCAN+rVV10 by independent particles, moved to HSE06's gap, without excitons, local fields, phonons or spin–orbit coupling", "program": "dft", "known_error": "In our tests on 54 crystals with direct gaps over 1.2 eV, it missed the refractive index measured below the gap by 3% on average, while Abbe numbers were about a quarter too high, and absorption near the edge was often only half the measured."}, "notes": ["The onsets share the error of HSE06's gap. In our tests on 31 oxides and halides of Zn, Cd, Ga, In, Ge, Sn or Sb, HSE06's gap was nearly always narrower than the measured one, by 0.55 eV on average.", "The remaining notes are on the crystal's structure and ground state.", "The gap of a halide in r²SCAN+rVV10 is typically 25 to 35% too narrow, by our tests."], "values": {"refractive_index_at_long_wavelengths": 2.36, "electronic_permittivity": 5.55, "refractive_index_at_589_nm": 2.59, "refractive_index_at_589_nm_by_polarisation": {"across c": 2.58, "along c": 2.62}, "birefringence_at_long_wavelengths": 0.045, "birefringence_at_589_nm": 0.037, "abbe_number": null, "onset_of_direct_absorption_at_1_per_μm_eV": 2.46, "onset_above_band_gap_eV": 0.07, "onset_of_direct_absorption_at_10_per_μm_eV": 3.14, "direct_absorption_at_589_nm_per_μm": 0, "efficiency_of_an_ideal_solar_cell_0.5_μm_thick_by_direct_absorption_percent": 12.5}, "structure": {"cell": {"a": 10.171, "c": 5.045}, "sites": [["Li", "2a", 0, 0, 0], ["In", "8h", 0.2019, 0.4382, 0], ["Cl", "2b", 0, 0, 0.5], ["Cl", "8h", 0.1586, 0.8147, 0]], "relaxed_in": "r²SCAN+rVV10", "starting_structure": "a calculated one from the Alexandria database"}, "ground_state": {"method": "r²SCAN+rVV10", "program": "dft", "energy_above_hull_meV_per_atom": 31, "magnetic_order": "none"}, "notes_on_the_results": {"notes": ["Every transition is moved up by 0.35 eV, which makes the least direct gap 2.43 eV, as in HSE06. The band gap in HSE06 is 2.39 eV, and without phonons nothing is absorbed between the two.", "The transition across r²SCAN+rVV10's least direct gap, at Γ, is allowed: its Kane energy 2|p|²/m is 4.03 eV, as a mean over polarisations (6.0 across c and 0.00 along c). That is summed over the 2 transitions within about 0.03 eV of the lowest.", "Some polarisation reaches 1 per μm at 2.45 eV, and at 3.01 eV all of them do, a spread of 0.56 eV. By axis, it is first reached at 2.45 eV across c and 3.01 eV along c.", "Up to 9 eV, the mean ε₂, smoothed by 0.1 eV, has a peak of 9.4 at 4.0 eV.", "The mean index rises by 0.2766 from 656 to 486 nm, for an Abbe number of 5.8, which doesn't count, since the crystal absorbs at or near those wavelengths.", "Sunlight (AM1.5G) offers 7.6 mA/cm² above the band gap of 2.39 eV, of which a film 500 nm thick on a mirror, with no reflection at its front, absorbs 6.5. With only the radiative loss of a perfect absorber with that gap, a film's efficiency would be 12.5%.", "The remaining notes are on the crystal's structure and ground state.", "The crystal's relaxation began in space group I4 with 10 atoms in the primitive cell, and ended within 0.03 Å of the higher symmetry of space group I4/m."]}, "run_times": {"this_property": ["HSE06 single point with band energies (10 atoms, 45 k-points, bands at 6 k-points): 17 s on 16 vCPUs (Intel Xeon).", "r²SCAN+rVV10 single point with independent-particle optics (10 atoms, 81 k-points, 93 bands, k·p interpolation between the k-points): 38 s on 4 vCPUs (Intel Xeon).", "r²SCAN+rVV10 single point with independent-particle optics (10 atoms, 81 k-points, 1 k-point for the optics, 19 empty bands): 35 s on 4 vCPUs (Intel Xeon).", "Together these used 9.4 vCPU-minutes."]}}